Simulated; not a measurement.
{"subject": "Diffusion of one Ir adatom on Ir(111) with Ti in a quarter of its top layer", "series": ["Ir adatoms on Ir(111), with a solute in a quarter of its top layer, in which the solute changes"], "substrate": "The cell has Ir₆₀Ti₄ and one adatom, in 10.84 × 10.84 Å at 60°, and is 22.1 Å high. It was cut from the fcc crystal (a = 3.834 Å in r²SCAN+rVV10), with close-packed rows along x, and its lowest 32 atoms are held. The added element's arrangement is a chosen model, p(2×2), and wasn't compared with others, such as mixed, clustered or misfitted ones. The clean slab was relaxed in each semilocal method, also from one random shake, which found nothing lower by over 0.02 eV. No other reconstruction was tried, whatever the real face does.", "method": {"r²SCAN+rVV10": "Plane-wave PAW in the DFT code, with a cutoff of 570 eV (the middle of a smooth one), 3 × 3 k-points centred on Γ, Gaussian smearing of 0.15 eV extrapolated to zero, and a dipole correction. Spin is collinear, with a free moment. Each site and saddle is converged to 0.03 eV/Å on DFT's own forces, and each saddle's DFT curvature along its path is negative or nearly zero, unless a doubt says otherwise. Forces had an SCF tolerance of 1e-6 eV an atom, which is looser than the default. Each energy had the default, and the program's search for lower electronic states.", "PBEsol": "Converged in the same way at its own lattice constant (-0.1%), with a cutoff of 420 eV. Its points began at r²SCAN+rVV10's, and it had no search of its own for other sites or paths.", "RPBE": "Converged in the same way at its own lattice constant (+1.4%), with a cutoff of 420 eV. Its points began at r²SCAN+rVV10's, and it had no search of its own for other sites or paths.", "search": "The learned potential PET-MAD-S v1.6.0, corrected to this case's 18 r²SCAN+rVV10 points, proposed the structures. From 12 unlike places it found 4 sites and traced 6 paths between sites, and 6 exchanges with one surface atom, of which DFT followed the lowest if it came within about 0.6 eV of the hops. Every energy here is DFT's, but which sites a saddle joins, and the stability of each point in other directions, rest on that corrected potential. An exchange that DFT didn't follow can still end far below the adatom's lowest site.", "left_out": "The energies have no zero-point or thermal part, and no spin–orbit coupling. The cell is neutral, and the surface has no defects but those named."}, "known_errors": ["No measurement on a strained, capped, alloyed or partly covered metal was compared. Against 87 measured barriers on flat faces, mostly of metals, r²SCAN+rVV10's median error is 26% (0.08 eV), more often too high than too low, which misses our mark of 20%. Between cases that share an adatom or a substrate and differ by over 0.1 eV, it has the right order in 169 of 186 pairs, with a mean error of 47% of the mean difference. The measurements have errors too, and those of different laboratories sometimes differ severalfold. On the 67 that all three have, the median errors are 25% in r²SCAN+rVV10, 26% in PBEsol and 19% in RPBE.", "Against 26 measured adsorption energies of metal atoms, nearly all on metals, r²SCAN+rVV10's median error is 26% (0.53 eV; always guessing the measured median gives 15%), and it binds too strongly in 21. That misses our mark of 10%.", "A harder search from other starts, begun on another potential, was made for 24 random cases of this sort. It changed none of 31 barriers by over 0.03 eV, and 2 more had a value in only one of the searches. Rearranged structures are only met by chance, and it met one over 0.1 eV below the usual search's lowest in 1 of those cases. In one its lowest site was 1.6 eV (20%) higher.", "In 15 random cases on flat metals, two more layers with a finer k-mesh and more vacuum changed barriers by a mean of 0.01 eV (2% of their mean size) and at most 0.03 eV, and adsorption energies by a mean of 0.04 eV (1% or less of their mean size) and at most 0.14 eV. In 1 case the larger cell gave no barrier. In one more the two cells' lowest sites were unlike structures, 2.8 eV apart.", "In 11 random cases on flat metals, a wider cell changed barriers by a mean of 0.01 eV (3% of their mean size) and at most 0.07 eV, and adsorption energies by a mean of 0.04 eV (1% of their mean size) and at most 0.11 eV. In one more the two cells' lowest sites were unlike structures, 1.1 eV apart."], "meanings": "An adsorption energy is from the clean slab and the free atom, and is negative where the atom binds. A barrier for hopping is the highest saddle on the lowest route that was found from the adatom's lowest site to a copy of it, less that site's energy. A structure counts as rearranged, and not as a site, if an atom of the slab has left its place, or if the adatom lies over 2 Å below where it would touch the slab from above (by covalent radii).", "energies_eV": {"barrier for hopping, in the easiest direction": {"r²SCAN+rVV10": 0.383, "PBEsol": 0.428, "RPBE": 0.411}, "adsorption energy": {"r²SCAN+rVV10": -6.024, "PBEsol": -6.73, "RPBE": -5.342}}, "agreement_between_methods": ["The barrier for hopping spans 0.045 eV among these 3 methods, or 11% of their mean size.", "The adsorption energy spans 1.388 eV among these 3 methods, or 23% of their mean size.", "They agree on the sign of each energy that more than one of them gives."], "rates_per_second": {"about": "At 25, 100, 250 and 400 °C, for crossing one copy of that saddle from the site that its barrier counts from, by transition-state theory with no tunnelling or recrossing. Every method takes r²SCAN+rVV10's prefactors, which treat the adatom alone, on a held slab, as a quantum harmonic oscillator. The prefactors haven't been checked against measurements, and an error of 0.1 eV in a barrier changes a rate 49-fold at 25 °C and 5.6-fold at 400 °C.", "hopping, in the easiest direction": {"prefactor": "2.1e12, 2.1e12, 2.1e12, 2.1e12 (from vibrations of 2.4, 2.7 and 5.0 THz at the site, and 3.1 and 5.0 THz across the saddle)", "r²SCAN+rVV10": "7.0e5, 1.4e7, 4.3e8, 2.8e9", "PBEsol": "1.2e5, 3.5e6, 1.6e8, 1.3e9", "RPBE": "2.4e5, 5.9e6, 2.3e8, 1.7e9", "fastest_over_slowest": "5.8, 4.1, 2.7, 2.2"}}, "routes_in_r²SCAN+rVV10": {"barrier for hopping, in the easiest direction": "Routes of this height span the whole plane. On the corrected potential one of them has 4 moves, of 1.5, 1.5, 1.6 and 1.6 Å, and advances by (5.4, 0.0) Å."}, "sites_and_saddles_in_r²SCAN+rVV10": {"lowest site": {"place": "an hcp hollow (above an atom of the second layer)", "nearest_neighbours_A": "1 Ti at 2.34, 2 Ir at 2.46", "height_over_the_clean_slab's_outermost_atom_A": 1.75, "most_displaced_atom_of_the_slab": "Ti, by 0.14 Å", "adatom's_Bader_charge_e": -0.38, "adatom's_Hirshfeld_moment_muB": 0.35, "cell's_moment_muB": 0.71, "change_in_the_work_function_eV": -0.42, "atoms_around_the_adatom_A": "Ir 0.00 0.00 0.00; Ti 0.00 -1.65 -1.65; Ir -1.44 0.85 -1.81; Ir 1.45 0.85 -1.81; Ir -2.74 -1.54 -1.85; Ir 2.74 -1.54 -1.85; Ir 0.00 3.21 -1.85; Ir 0.00 0.02 -4.01"}, "saddle of the hop": {"energy_over_the_lowest_site_eV": 0.383, "place": "a bridge", "nearest_neighbours_A": "2 Ir at 2.40, 1 Ti at 2.96", "height_over_the_clean_slab's_outermost_atom_A": 1.81, "most_displaced_atom_of_the_slab": "Ir, by 0.12 Å", "adatom's_Bader_charge_e": -0.26, "adatom's_Hirshfeld_moment_muB": 1.26, "cell's_moment_muB": 2.34, "change_in_the_work_function_eV": -0.46, "adatom's_rough_share_of_the_motion_along_the_path": 0.93, "atoms_around_the_adatom_A": "Ir 0.00 0.00 0.00; Ir 1.49 -0.02 -1.88; Ir -1.49 -0.02 -1.88; Ti 0.00 -2.40 -1.74; Ir 0.00 2.32 -1.85; Ti 2.73 2.33 -1.82; Ti -2.73 2.33 -1.82; Ir 2.74 -2.39 -1.92; Ir -2.74 -2.39 -1.92; Ir 0.00 -0.84 -4.06"}}, "clean_surface": {"work_function_eV": {"r²SCAN+rVV10": 5.39, "PBEsol": 5.33, "RPBE": 5.06}, "top_layer's_d_band_centre_from_the_Fermi_level_eV": {"r²SCAN+rVV10": {"Ir": -2.15, "Ti": 0.8}}}, "free_atom": {"moment_muB": {"r²SCAN+rVV10": 3.0, "PBEsol": 3.0, "RPBE": 3.0}}, "run_times": ["r²SCAN+rVV10 relaxation of a bulk metal in the DFT code (1 atoms): 12 s on 8 vCPUs (AMD EPYC).", "r²SCAN+rVV10 relaxation of a clean slab (64 atoms): 1,401 s on 16 vCPUs (AMD EPYC).", "search for sites and paths on the learned potential PET-MAD-S v1.6.0 (65 atoms): 434 s on 8 vCPUs (AMD EPYC).", "r²SCAN+rVV10 single points that steer the search in the DFT code, 5 runs (65 atoms): 169 to 525 s each on 16 vCPUs (AMD EPYC, Intel Xeon).", "search for sites and paths on the learned potential PET-MAD-S v1.6.0, corrected to the DFT points so far, 2 runs (65 atoms): 328 to 498 s each on 8 vCPUs (AMD EPYC).", "r²SCAN+rVV10 points that settle a minimum, and its search for lower states, in the DFT code (65 atoms): 2,384 s on 16 vCPUs (Intel Xeon).", "r²SCAN+rVV10 points that settle a saddle, and its search for lower states, in the DFT code, 2 runs (65 atoms): 824 to 1,283 s each on 16 vCPUs (AMD EPYC).", "r²SCAN+rVV10 single point of a clean slab, with the search for lower states, in the DFT code (64 atoms): 1,695 s on 16 vCPUs (AMD EPYC).", "r²SCAN+rVV10 states of a free atom in the DFT code (1 atoms): 242 s on 8 vCPUs (AMD EPYC).", "r²SCAN+rVV10 single points for the adatom's vibrations in the DFT code, 2 runs (65 atoms): 799 to 1,407 s each on 16 vCPUs (Intel Xeon).", "PBEsol relaxation of a bulk metal in the DFT code (1 atoms): 8 s on 8 vCPUs (AMD EPYC).", "PBEsol relaxation of a clean slab, 2 runs (64 atoms): 47 to 203 s each on 16 vCPUs (AMD EPYC, Intel Xeon).", "PBEsol single point of a clean slab, with the search for lower states, in the DFT code (64 atoms): 263 s on 16 vCPUs (Intel Xeon).", "PBEsol states of a free atom in the DFT code (1 atoms): 30 s on 8 vCPUs (AMD EPYC).", "PBEsol points that settle a minimum, and its search for lower states, in the DFT code (65 atoms): 199 s on 16 vCPUs (AMD EPYC).", "PBEsol points that settle a saddle, and its search for lower states, in the DFT code, 2 runs (65 atoms): 432 to 916 s each on 16 vCPUs (AMD EPYC, Intel Xeon).", "RPBE relaxation of a bulk metal in the DFT code (1 atoms): 9 s on 8 vCPUs (AMD EPYC).", "RPBE relaxation of a clean slab, 2 runs (64 atoms): 28 to 220 s each on 16 vCPUs (AMD EPYC).", "RPBE single point of a clean slab, with the search for lower states, in the DFT code (64 atoms): 262 s on 16 vCPUs (AMD EPYC).", "RPBE states of a free atom in the DFT code (1 atoms): 49 s on 8 vCPUs (AMD EPYC).", "RPBE points that settle a minimum, and its search for lower states, in the DFT code (65 atoms): 358 s on 16 vCPUs (Intel Xeon).", "RPBE points that settle a saddle, and its search for lower states, in the DFT code, 2 runs (65 atoms): 334 to 703 s each on 16 vCPUs (AMD EPYC, Intel Xeon)."]}